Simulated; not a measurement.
{"material": "amorphous Ga₇Se₉₃", "nominal_atomic_percent": {"Ga": 7.0, "Se": 93.0}, "how_its_cells_were_made": "A learned potential (a NEP) cooled 6 melts of about 101 atoms (starting temperature 1200 K) at 0.7 K/ps, under 0.3 GPa, and another, PET-MAD, annealed them. VASP, in r²SCAN+rVV10 without spin, then relaxed each glass's atoms and volume at 0 K. The melts were cooled under a load, which was chosen to bring six trial glasses near their measured densities. So fast a quench leaves more disorder than a real glass has, and the composition may really crystallise or unmix.", "cell": "Number 2 of 6. One cell's values scatter about the glass's.", "atoms_in_the_cell": {"Ga": 6, "Se": 92}, "structure": {"method": "A learned potential's quench, last relaxed in r²SCAN+rVV10 by our DFT code.", "cubic_cell_side_angstrom": 14.435, "positions_angstrom": {"Ga": [[2.99, 6.88, 5.68], [0.8, 4.07, 6.72], [5.01, 7.15, 7.86], [14.42, 2.74, 3.43], [1.42, 7.49, 8.75], [3.71, 4.36, 8.66]], "Se": [[10.13, 5.5, 12.88], [6.33, 13.93, 14.28], [0.59, 12.74, 7.04], [7.73, 11.24, 8.46], [3.23, 0.26, 8.51], [11.28, 11.04, 9.41], [2.9, 13.25, 4.42], [13.94, 7.26, 13.91], [10.57, 7.56, 11.69], [10.48, 6.01, 3.17], [6.76, 3.33, 3.76], [13.82, 7.51, 10.0], [12.87, 5.37, 9.98], [1.35, 8.35, 13.02], [2.85, 7.21, 3.15], [11.38, 1.8, 1.98], [5.15, 6.22, 2.74], [13.86, 13.97, 12.82], [7.28, 7.47, 8.45], [3.4, 3.59, 12.55], [6.02, 1.66, 0.73], [3.89, 10.18, 12.35], [1.4, 0.13, 5.64], [7.4, 11.34, 12.1], [10.77, 14.03, 2.71], [4.43, 1.18, 10.28], [8.42, 10.09, 13.81], [4.36, 12.73, 7.76], [5.6, 3.01, 9.36], [12.1, 2.75, 11.95], [0.78, 10.63, 10.31], [4.54, 5.15, 6.44], [3.18, 7.14, 14.07], [14.2, 13.66, 3.06], [12.79, 11.88, 12.5], [11.7, 11.05, 6.31], [7.97, 1.38, 4.34], [0.36, 10.86, 0.49], [7.0, 7.23, 12.88], [9.03, 2.43, 7.7], [8.57, 6.27, 14.41], [3.78, 1.69, 1.33], [4.09, 8.85, 6.47], [7.06, 9.3, 3.66], [5.83, 9.93, 11.04], [12.16, 2.29, 4.19], [6.23, 8.01, 1.83], [0.65, 0.01, 10.87], [10.55, 8.07, 4.32], [8.06, 11.35, 6.15], [7.38, 1.13, 6.57], [3.5, 6.59, 9.74], [4.95, 13.43, 5.6], [1.93, 9.81, 8.38], [9.07, 2.14, 13.82], [7.75, 5.5, 9.63], [3.81, 10.36, 1.25], [14.04, 7.85, 3.34], [11.0, 1.02, 13.15], [2.31, 12.12, 0.9], [10.03, 0.9, 9.14], [12.94, 3.27, 6.9], [9.29, 9.51, 3.02], [0.77, 6.56, 6.54], [1.89, 3.29, 4.73], [11.79, 5.08, 7.91], [3.52, 9.48, 3.44], [2.66, 1.7, 13.66], [9.65, 12.76, 1.07], [12.51, 11.17, 4.01], [8.22, 0.38, 10.6], [9.35, 9.72, 9.3], [0.09, 10.07, 4.13], [10.6, 9.28, 13.19], [14.38, 4.78, 2.14], [12.53, 4.5, 0.77], [2.53, 11.81, 11.33], [2.4, 5.01, 14.27], [12.89, 8.32, 1.33], [13.15, 12.43, 1.26], [6.33, 5.45, 11.54], [1.66, 3.28, 8.77], [13.66, 0.96, 9.28], [7.34, 12.74, 1.57], [7.83, 2.34, 11.74], [13.04, 13.61, 7.84], [0.42, 1.04, 1.72], [9.91, 4.62, 4.96], [10.01, 12.63, 6.02], [7.64, 4.86, 5.34], [10.92, 12.55, 11.2], [13.75, 3.51, 13.36]]}}, "density": {"method": "The volume that VASP's r²SCAN+rVV10 gave after the learned potential's quench.", "known_error": "It was about 4% under the measured density in 32 chalcogenide glasses and films.", "g_per_cm3": 4.24}, "thermal_conductivity": {"method": "Calculated by the harmonic theory of Allen and Feldman, in r²SCAN+rVV10 without spin, by our plane-wave PAW DFT code. That relaxed the cell's atoms again at its volume, to 0.003 eV/Å, and found its force constants by perturbation theory, at 420 eV and Γ. They were interpolated to 4×4×4 wavevectors. The long-ranged forces of the Born charges are left out in this cell, where the filled and empty levels at that k-point, which may be a defect's, lie within 0.5 eV, and the levels there are smeared by 0.05 eV. A mode's diffusivity sums its couplings to the others by the heat flux, and we gave that sum's delta function a Gaussian's standard deviation of 0.36 meV, which is four spacings of the lower half of the modes. The modes have Bose–Einstein statistics, and the structure is frozen at every temperature. Anharmonicity, the long free paths of sound waves, any electrons' heat and a film's interfaces are left out.", "known_error": "It usually reads low, and it failed its check on changes. For about 35 chalcogenide glasses and films at room temperature, it gave a median of about 0.75 of the measured value, and 0.6 to 1.15 for eight in ten. Most bulk selenides read about 0.7, as did Ge₂Sb₂Te₅, the best-measured film, while one laboratory's films and two Te-rich glasses mostly read high. It followed the changes among bulk Ge–Ga–Se glasses, but among like tellurides it did worse than assuming none. Other temperatures are unchecked, and many such glasses soften or crystallise below 600 K.", "at_300_k_w_per_m_k": 0.13, "along_x_y_and_z_at_300_k_w_per_m_k": [0.133, 0.125, 0.131], "by_temperature_w_per_m_k": {"100 K": 0.12, "150 K": 0.125, "200 K": 0.128, "250 K": 0.129, "300 K": 0.13, "400 K": 0.13, "500 K": 0.131, "600 K": 0.131}}, "run_times": ["r²SCAN+rVV10 relaxation, perturbation theory and Allen–Feldman sums in our DFT code (98 atoms): 4,394 s on 16 vCPUs (Intel Xeon)."]}